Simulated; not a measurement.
{"formula": "BaNiAl9", "space_group": "P6_3/mmc", "property": "optical response and colour of a metal", "method": {"name": "r²SCAN", "program": "dft", "known_error": "In our tests on 21 metals, its reflectance near 633 nm missed the measured one by 4 percentage points in the median, but by 19 to 28 in copper, TiN and AuAl₂, and in an earlier test by 38 in VN."}, "notes": ["The spectrum is that of independent particles, without local fields or spin–orbit coupling. The free electrons' damping isn't calculated, but taken as 0.1 eV. The transitions between bands are smeared by 0.1 eV, and their lifetimes, which would smooth peaks and dips, are left out.", "A reflectance is a flat surface's at normal incidence, and the colour is that of its mirror reflection in daylight. They and ε are means over polarisations. The film is free-standing and has that mean ε, and the sunlight is AM1.5G. The sphere is far smaller than the wavelength, and a value for a range is a mean over photon energy.", "The lowest plasmon is taken as the first energy at which ε₁ rises through zero with an ε₂ under 2, or under 5 if that zero is sharp. The strongest peak of energy loss can lie far higher. Over 8 eV ε₁ often grazes zero, so the plasmon can be many eV wide, and another zero could have counted. Its energy hasn't been tested against measurement."], "structure": {"cell": {"a": 7.616, "c": 8.088}, "sites": [["Ba", "2b", 0, 0, 0.25], ["Ni", "2c", "1/3", "2/3", 0.25], ["Al", "6h", 0.5206, 0.0412, 0.25], ["Al", "12k", 0.2123, 0.4246, 0.0125]], "relaxed_in": "r²SCAN", "starting_structure": "a guess, made by putting other elements into another crystal's structure, and relaxing or resizing it with learned potentials"}, "values": {"unscreened_plasma_energy_of_free_electrons_eV": 4.42, "least_unscreened_plasma_energy_over_polarisations_eV": 4.31, "polarisation_of_plasmon_and_onset": "none, as they are those of the mean ε", "lowest_plasmon_eV": 13.25, "interband_onset_eV": null, "reflectance_percent": {"450 nm": 71, "550 nm": 69, "633 nm": 66, "650 nm": 67}, "permittivity_at_633_nm": {"ε1": -8.6, "ε2": 35}, "interband_ε2": {"0.5 eV": 73, "0.75 eV": 75, "1 eV": 56, "1.25 eV": 58, "1.5 eV": 45, "2 eV": 35, "3 eV": 18, "5 eV": 4.6}, "plasmonic_quality_−ε1/ε2_at_633_nm": 0.25, "colour_CIELAB": {"L*": 86, "a*": -1, "b*": -2, "C*": 2}, "sunlight_absorbed_by_an_opaque_piece_percent": 30, "daylight_through_a_10_nm_film_percent": 11, "width_of_hyperbolic_range_eV": 0.0, "absorption_of_a_small_sphere_in_water_um2_per_um3": {"400 to 700 nm": 8.4, "700 to 1350 nm": 2.9}, "mean_interband_ε2_from_800_to_2500_nm": 61}, "ground_state": {"method": "r²SCAN", "program": "dft", "energy_above_hull_meV_per_atom": 16, "magnetic_order": "none"}, "notes_on_the_results": {"notes": ["The free electrons' plasma energy is 4.42 eV (4.3 across c and 4.6 along c). The mean ε₁ first rises through zero at 0.63 eV, but with an ε₂ of 77 that is too damped to count as a plasmon. The lowest zero that is sharp, or has little loss, is the plasmon at 13.25 eV.", "The mean ε₂ of the transitions between bands is already over 1 at 0.3 eV, the lowest energy that is looked at, so no onset is given. A clear window, in which it stays under 1 just above the plasmon, is looked for only where the plasmon lies under 5 eV.", "At 633 nm, by axis, ε is −14 + 37i across c and 2.4 + 31i along c. Depending on the polarisation, it reflects 70% across c and 59% along c, a contrast of 11 points.", "The absorption of a small sphere of it in water has no strong, clear peak between 0.5 and 5 eV, but rises to 75 μm² per μm³ by 5 eV. The sphere's plasmon needs ε₁ near −3.5 and a small ε₂.", "From 1.13 eV to 1.60 eV, ε₁ is negative for one polarisation and positive for another, and that is the widest of several such stretches. But to count as hyperbolic it has to be larger in size than ε₂ in both, and no such range is 0.05 eV wide. Within that stretch it comes nearest at 1.26 eV, where ε is −8.6 + 66i across c and 5.7 + 43i along c."]}, "run_times": {"this_property": ["r²SCAN single point with independent-particle optics (22 atoms, 6×6×6 k-mesh, 196 bands, k·p interpolation between the k-points): 62 s on 16 vCPUs (AMD EPYC)."]}}